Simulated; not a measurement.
{"formula": "Ag3GeF9", "space_group": "C2/c", "property": "band gap and magnetic moments under pressure", "method": {"name": "r²SCAN, from cells of slightly less and more volume with the shape and atoms relaxed, at 0 K", "program": "dft", "known_error": "In our tests of r²SCAN on nine mostly stiff crystals without moments, the gap's dE/d ln V was on average 1.0 eV from the measured one and its dE/dP 7 meV per GPa, though a soft crystal's error per GPa can be many times that, and those tests say nothing of a magnet's slopes."}, "notes": ["The remaining notes are on the crystal's structure and ground state.", "r²SCAN can choose the wrong magnetic order, or give one to a crystal that really has none."], "caution": "Some of these results are doubtful; see the notes after them.", "structure": {"cell": {"a": 12.953, "b": 6.05, "c": 9.912, "beta": 99.23}, "sites": [["Ag", "4e", 0, 0.449, 0.25], ["Ag", "8f", 0.1931, 0.1129, 0.8158], ["Ge", "4a", 0, 0, 0], ["F", "4c", 0.25, 0.25, 0], ["F", "8f", 0.0435, 0.2169, 0.8951], ["F", "8f", 0.0822, 0.1914, 0.4307], ["F", "8f", 0.1047, 0.0633, 0.1394], ["F", "8f", 0.1622, 0.5049, 0.2245]], "relaxed_in": "r²SCAN", "starting_structure": "a calculated one from the Alexandria database"}, "values": {"gap_slope_with_pressure_meV_per_GPa": 13.9, "gap_slope_with_log_volume_eV": -0.45, "least_direct_gap_slope_with_log_volume_eV": -0.38, "log_moment_slope_with_log_volume": -0.19, "hydrostatic_bulk_modulus_GPa": 32.4}, "ground_state": {"method": "r²SCAN", "program": "dft", "energy_above_hull_meV_per_atom": 37, "band_gap_eV": 0.31, "magnetic_order": "antiferromagnetic"}, "notes_on_the_results": {"notes": ["With 1% less and more volume (steps of 0.01 in ln V), and the shape and atoms relaxed, in the same magnetic order, the pressure changes by +0.33 and −0.32 GPa, which is a bulk modulus of 32.4 GPa. Each 1% of volume changes a by 0.14%, b by 0.73% and c by 0.12%, and the angles too.", "The r²SCAN gap changes by +4 meV when squeezed and by −5 meV when stretched, so dE/d ln V is −0.45 eV and dE/dP is 13.9 meV per GPa.", "The least direct gap changes by +3 meV when squeezed and by −5 meV when stretched, so its dE/d ln V is −0.38 eV and its dE/dP is 11.6 meV per GPa.", "The integral of the spin density's size, which is 0.11 μB per atom, changes by +0.17% when squeezed and by −0.20% when stretched, so d ln m/d ln V is −0.19.", "A slope of under 1 eV in the volume is within the method's error, so even its sign is unsure.", "The remaining notes are on the crystal's structure and ground state.", "Against the structure on which the magnetic orders were first compared, the lowest one's relaxation strains the crystal by up to 1.1% and shifts atoms by up to 0.15 Å.", "Without a U, the gap in r²SCAN of a compound with moments on an open d shell can be several times too narrow."]}, "run_times": {"this_property": ["r²SCAN relaxation in a fixed cell, 9 runs (52 atoms, 60 k-points, spin-polarised): from 57 s (1 step) to 2.5 min (6 steps) on 16 vCPUs, summing to 14 min.", "r²SCAN single point with band energies, 3 runs (52 atoms, 60 k-points, bands at 42 k-points, spin-polarised): 57 to 70 s each on 16 vCPUs (AMD EPYC), summing to 3.1 min.", "Together these used 4.5 vCPU-hours."]}}